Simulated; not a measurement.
{"material": "amorphous Zr₀.₉Ta₀.₁O₂.₀₅ on 4H-SiC", "family": "amorphous insulators on GaN and silicon carbide", "design": {"channel": "4H-SiC", "host": "Zr", "guest": "Ta", "share": 0.1, "nitrogen": 0}, "what": "one periodic stack of amorphous Zr₀.₉Ta₀.₁O₂.₀₅ and 4H-SiC(0001), with two interfaces", "formula": "Ta4Zr31C120H24O84Si120", "method": "Quenched from the melt with the learned potential PET-MAD, and partly relaxed in r²SCAN with the channel's inner planes held. The barriers use this stack's line-up, HSE06 edges for the channel, and dielectric-dependent PBE0 edges for the vibrating glass. The channel is two mirrored halves, whose backs are capped with hydrogen and face each other across a gap.", "check_against_measurements": {"summary": "Barriers for holes were compared with 18 photoemission values from three groups, mostly of simple oxides on GaN. A change of insulator within one group's values was 0.63 eV off, against 1.03 eV for predicting no change, but among the metal oxides alone it was hardly better than predicting no change. Barriers for electrons failed the same check (1.6 eV off, no better than no change), and oxynitrides, the interface's own dipole and the other properties are unchecked.", "properties": {"barrier for holes": {"bar": "missed, with an error in a change of 0.63 eV, where 0.5 was allowed and predicting no change gives 1.03", "least_change_taken_as_resolved": "0.65 eV"}}, "failed": {"barrier for electrons": "an error in a change of 1.63 eV, against a bar of 0.50 and 1.60 for predicting no change"}}, "known_limit": "Against 12 measured cases on GaN and SiC, ten of this method's conduction edges were within about 0.8 eV, as often high as low. MgO's was about 3 eV too low, and that of an oxide of Al and Ti 1.5 eV too high. So a change in the barrier for electrons between insulators was no better than predicting none.", "caveats": ["By our own rule, a cell is partly crystallised if its cations' strongest Bragg peak is over half a perfect crystal's. Glassy ones have 0.15 to 0.4 of it, and some lie between.", "The hybrid's gaps of these glasses can miss those of real films by about 2 eV either way. Silica's is 9.9 eV against a measured 8.9 (Afanas'ev and Stesmans, 2000), and MgO's barriers on GaN are 2.3 eV for holes and 0.1 for electrons, against a measured 1.2 and 2.8 (Supardan and colleagues, 2019)."], "quench_ps": 13.8, "partly_crystallised": false, "strongest_bragg_peak_of_the_cations": 0.231, "barriers_ev": {"electrons": 0.331, "holes": 1.978}, "r2scan_gap_at_one_k_point_ev": 2.839, "largest_force_left_ev_angstrom": 0.095, "structure_from_learned_potential": {"lattice_angstrom": [[9.228, 5.328, 0.0], [-9.228, 5.328, 0.0], [0.0, 0.0, 45.837]], "sites_fractional": [["Si", 0.0011, 0.5053, 0.5972], ["Si", 0.1682, 0.8433, 0.5974], ["Si", 0.9992, 0.0063, 0.5974], ["Si", 0.168, 0.3356, 0.5986], ["Si", 0.3265, 0.6683, 0.6], ["Si", 0.3328, 0.1702, 0.5989], ["Si", 0.4974, 0.5072, 0.5992], ["Si", 0.6629, 0.8405, 0.597], ["Si", 0.5013, 0.0051, 0.5978], ["Si", 0.6692, 0.3374, 0.5992], ["Si", 0.8347, 0.6716, 0.5973], ["Si", 0.8383, 0.1746, 0.5964], ["C", 0.166, 0.6734, 0.5846], ["C", 0.3355, 0.0061, 0.5841], ["C", 0.1679, 0.1708, 0.584], ["C", 0.3314, 0.5046, 0.5849], ["C", 0.4939, 0.8341, 0.5845], ["C", 0.5012, 0.3391, 0.5862], ["C", 0.6661, 0.6721, 0.5846], ["C", 0.8318, 0.0043, 0.5836], ["C", 0.6682, 0.1714, 0.5842], ["C", 0.8334, 0.5034, 0.5842], ["C", 0.0003, 0.8389, 0.5841], ["C", 0.0045, 0.3404, 0.5836], ["Si", 0.1669, 0.6679, 0.5432], ["Si", 0.3337, 0.0011, 0.5431], ["Si", 0.1671, 0.1676, 0.5431], ["Si", 0.3329, 0.5009, 0.5435], ["Si", 0.4982, 0.8328, 0.5432], ["Si", 0.5002, 0.3344, 0.5439], ["Si", 0.6663, 0.6674, 0.5432], ["Si", 0.8329, 0.0005, 0.5427], ["Si", 0.6667, 0.1675, 0.5431], ["Si", 0.833, 0.5002, 0.543], ["Si", 0.0001, 0.8342, 0.5429], ["Si", 0.0012, 0.3347, 0.5427], ["C", 0.1667, 0.5, 0.5293], ["C", 0.3333, 0.8333, 0.5293], ["C", 0.1667, 1.0, 0.5293], ["C", 0.3333, 0.3333, 0.5293], ["C", 0.5, 0.6667, 0.5293], ["C", 0.5, 0.1667, 0.5293], ["C", 0.6667, 0.5, 0.5293], ["C", 0.8333, 0.8333, 0.5293], ["C", 0.6667, 1.0, 0.5293], ["C", 0.8333, 0.3333, 0.5293], ["C", 0.0, 0.6667, 0.5293], ["C", 0.0, 0.1667, 0.5293], ["Si", 0.1667, 0.5, 0.488], ["Si", 0.3333, 0.8333, 0.488], ["Si", 0.1667, 1.0, 0.488], ["Si", 0.3333, 0.3333, 0.488], ["Si", 0.5, 0.6667, 0.488], ["Si", 0.5, 0.1667, 0.488], ["Si", 0.6667, 0.5, 0.488], ["Si", 0.8333, 0.8333, 0.488], ["Si", 0.6667, 1.0, 0.488], ["Si", 0.8333, 0.3333, 0.488], ["Si", 0.0, 0.6667, 0.488], ["Si", 0.0, 0.1667, 0.488], ["C", 0.1667, 0.6667, 0.4742], ["C", 0.3333, 0.0, 0.4742], ["C", 0.1667, 0.1667, 0.4742], ["C", 0.3333, 0.5, 0.4742], ["C", 0.5, 0.8333, 0.4742], ["C", 0.5, 0.3333, 0.4742], ["C", 0.6667, 0.6667, 0.4742], ["C", 0.8333, 0.0, 0.4742], ["C", 0.6667, 0.1667, 0.4742], ["C", 0.8333, 0.5, 0.4742], ["C", 0.0, 0.8333, 0.4742], ["C", 0.0, 0.3333, 0.4742], ["Si", 0.1667, 0.6667, 0.4331], ["Si", 0.3333, 0.0, 0.4331], ["Si", 0.1667, 0.1667, 0.4331], ["Si", 0.3333, 0.5, 0.4331], ["Si", 0.5, 0.8333, 0.4331], ["Si", 0.5, 0.3333, 0.4331], ["Si", 0.6667, 0.6667, 0.4331], ["Si", 0.8333, 0.0, 0.4331], ["Si", 0.6667, 0.1667, 0.4331], ["Si", 0.8333, 0.5, 0.4331], ["Si", 0.0, 0.8333, 0.4331], ["Si", 0.0, 0.3333, 0.4331], ["C", 1.0, 0.5, 0.4195], ["C", 0.1667, 0.8333, 0.4195], ["C", 0.0, 0.0, 0.4195], ["C", 0.1667, 0.3333, 0.4195], ["C", 0.3333, 0.6667, 0.4195], ["C", 0.3333, 0.1667, 0.4195], ["C", 0.5, 0.5, 0.4195], ["C", 0.6667, 0.8333, 0.4195], ["C", 0.5, 1.0, 0.4195], ["C", 0.6667, 0.3333, 0.4195], ["C", 0.8333, 0.6667, 0.4195], ["C", 0.8333, 0.1667, 0.4195], ["Si", 1.0, 0.5, 0.3781], ["Si", 0.1667, 0.8333, 0.3781], ["Si", 0.0, 0.0, 0.3781], ["Si", 0.1667, 0.3333, 0.3781], ["Si", 0.3333, 0.6667, 0.3781], ["Si", 0.3333, 0.1667, 0.3781], ["Si", 0.5, 0.5, 0.3781], ["Si", 0.6667, 0.8333, 0.3781], ["Si", 0.5, 1.0, 0.3781], ["Si", 0.6667, 0.3333, 0.3781], ["Si", 0.8333, 0.6667, 0.3781], ["Si", 0.8333, 0.1667, 0.3781], ["C", 0.1667, 0.6667, 0.3644], ["C", 0.3333, 0.0, 0.3644], ["C", 0.1667, 0.1667, 0.3644], ["C", 0.3333, 0.5, 0.3644], ["C", 0.5, 0.8333, 0.3644], ["C", 0.5, 0.3333, 0.3644], ["C", 0.6667, 0.6667, 0.3644], ["C", 0.8333, 0.0, 0.3644], ["C", 0.6667, 0.1667, 0.3644], ["C", 0.8333, 0.5, 0.3644], ["C", 0.0, 0.8333, 0.3644], ["C", 0.0, 0.3333, 0.3644], ["H", 0.1667, 0.6667, 0.341], ["H", 0.3333, 0.0, 0.341], ["H", 0.1667, 0.1667, 0.341], ["H", 0.3333, 0.5, 0.341], ["H", 0.5, 0.8333, 0.341], ["H", 0.5, 0.3333, 0.341], ["H", 0.6667, 0.6667, 0.341], ["H", 0.8333, 0.0, 0.341], ["H", 0.6667, 0.1667, 0.341], ["H", 0.8333, 0.5, 0.341], ["H", 0.0, 0.8333, 0.341], ["H", 0.0, 0.3333, 0.341], ["Si", 0.9977, 0.4968, 0.9995], ["Si", 0.1724, 0.8316, 0.9993], ["Si", 0.0038, 0.002, 0.9996], ["Si", 0.1672, 0.331, 0.0011], ["Si", 0.3367, 0.6639, 0.9995], ["Si", 0.3328, 0.1652, 0.0022], ["Si", 0.502, 0.4984, 0.0028], ["Si", 0.6724, 0.8334, 0.9993], ["Si", 0.5009, 0.9989, 0.9988], ["Si", 0.6626, 0.3288, 0.9988], ["Si", 0.8376, 0.6696, 0.9992], ["Si", 0.8349, 0.1672, 0.9994], ["C", 0.1674, 0.6632, 0.013], ["C", 0.3352, 0.9977, 0.0138], ["C", 0.1665, 0.1651, 0.0147], ["C", 0.3339, 0.4986, 0.0144], ["C", 0.5036, 0.8331, 0.0126], ["C", 0.5011, 0.331, 0.0148], ["C", 0.6712, 0.6679, 0.0139], ["C", 0.8362, 0.0011, 0.0132], ["C", 0.6668, 0.1651, 0.013], ["C", 0.8311, 0.4986, 0.0125], ["C", 0.0051, 0.8346, 0.0129], ["C", 0.0001, 0.3331, 0.0137], ["Si", 0.1667, 0.6659, 0.0545], ["Si", 0.3336, 0.9991, 0.0549], ["Si", 0.1661, 0.166, 0.0554], ["Si", 0.333, 0.5, 0.0552], ["Si", 0.501, 0.8337, 0.0543], ["Si", 0.5007, 0.3328, 0.0554], ["Si", 0.6681, 0.6675, 0.055], ["Si", 0.8337, 0.0003, 0.0546], ["Si", 0.6665, 0.1662, 0.0544], ["Si", 0.8326, 0.4997, 0.0543], ["Si", 0.0011, 0.8337, 0.0545], ["Si", 0.9998, 0.3334, 0.0548], ["C", 0.1667, 0.5, 0.0685], ["C", 0.3333, 0.8333, 0.0685], ["C", 0.1667, 1.0, 0.0685], ["C", 0.3333, 0.3333, 0.0685], ["C", 0.5, 0.6667, 0.0685], ["C", 0.5, 0.1667, 0.0685], ["C", 0.6667, 0.5, 0.0685], ["C", 0.8333, 0.8333, 0.0685], ["C", 0.6667, 1.0, 0.0685], ["C", 0.8333, 0.3333, 0.0685], ["C", 0.0, 0.6667, 0.0685], ["C", 0.0, 0.1667, 0.0685], ["Si", 0.1667, 0.5, 0.1099], ["Si", 0.3333, 0.8333, 0.1099], ["Si", 0.1667, 1.0, 0.1099], ["Si", 0.3333, 0.3333, 0.1099], ["Si", 0.5, 0.6667, 0.1099], ["Si", 0.5, 0.1667, 0.1099], ["Si", 0.6667, 0.5, 0.1099], ["Si", 0.8333, 0.8333, 0.1099], ["Si", 0.6667, 1.0, 0.1099], ["Si", 0.8333, 0.3333, 0.1099], ["Si", 0.0, 0.6667, 0.1099], ["Si", 0.0, 0.1667, 0.1099], ["C", 0.1667, 0.6667, 0.1236], ["C", 0.3333, 0.0, 0.1236], ["C", 0.1667, 0.1667, 0.1236], ["C", 0.3333, 0.5, 0.1236], ["C", 0.5, 0.8333, 0.1236], ["C", 0.5, 0.3333, 0.1236], ["C", 0.6667, 0.6667, 0.1236], ["C", 0.8333, 0.0, 0.1236], ["C", 0.6667, 0.1667, 0.1236], ["C", 0.8333, 0.5, 0.1236], ["C", 0.0, 0.8333, 0.1236], ["C", 0.0, 0.3333, 0.1236], ["Si", 0.1667, 0.6667, 0.1648], ["Si", 0.3333, 0.0, 0.1648], ["Si", 0.1667, 0.1667, 0.1648], ["Si", 0.3333, 0.5, 0.1648], ["Si", 0.5, 0.8333, 0.1648], ["Si", 0.5, 0.3333, 0.1648], ["Si", 0.6667, 0.6667, 0.1648], ["Si", 0.8333, 0.0, 0.1648], ["Si", 0.6667, 0.1667, 0.1648], ["Si", 0.8333, 0.5, 0.1648], ["Si", 0.0, 0.8333, 0.1648], ["Si", 0.0, 0.3333, 0.1648], ["C", 1.0, 0.5, 0.1784], ["C", 0.1667, 0.8333, 0.1784], ["C", 0.0, 0.0, 0.1784], ["C", 0.1667, 0.3333, 0.1784], ["C", 0.3333, 0.6667, 0.1784], ["C", 0.3333, 0.1667, 0.1784], ["C", 0.5, 0.5, 0.1784], ["C", 0.6667, 0.8333, 0.1784], ["C", 0.5, 1.0, 0.1784], ["C", 0.6667, 0.3333, 0.1784], ["C", 0.8333, 0.6667, 0.1784], ["C", 0.8333, 0.1667, 0.1784], ["Si", 1.0, 0.5, 0.2197], ["Si", 0.1667, 0.8333, 0.2197], ["Si", 0.0, 0.0, 0.2197], ["Si", 0.1667, 0.3333, 0.2197], ["Si", 0.3333, 0.6667, 0.2197], ["Si", 0.3333, 0.1667, 0.2197], ["Si", 0.5, 0.5, 0.2197], ["Si", 0.6667, 0.8333, 0.2197], ["Si", 0.5, 1.0, 0.2197], ["Si", 0.6667, 0.3333, 0.2197], ["Si", 0.8333, 0.6667, 0.2197], ["Si", 0.8333, 0.1667, 0.2197], ["C", 0.1667, 0.6667, 0.2335], ["C", 0.3333, 0.0, 0.2335], ["C", 0.1667, 0.1667, 0.2335], ["C", 0.3333, 0.5, 0.2335], ["C", 0.5, 0.8333, 0.2335], ["C", 0.5, 0.3333, 0.2335], ["C", 0.6667, 0.6667, 0.2335], ["C", 0.8333, 0.0, 0.2335], ["C", 0.6667, 0.1667, 0.2335], ["C", 0.8333, 0.5, 0.2335], ["C", 0.0, 0.8333, 0.2335], ["C", 0.0, 0.3333, 0.2335], ["H", 0.1667, 0.6667, 0.2568], ["H", 0.3333, 0.0, 0.2568], ["H", 0.1667, 0.1667, 0.2568], ["H", 0.3333, 0.5, 0.2568], ["H", 0.5, 0.8333, 0.2568], ["H", 0.5, 0.3333, 0.2568], ["H", 0.6667, 0.6667, 0.2568], ["H", 0.8333, 0.0, 0.2568], ["H", 0.6667, 0.1667, 0.2568], ["H", 0.8333, 0.5, 0.2568], ["H", 0.0, 0.8333, 0.2568], ["H", 0.0, 0.3333, 0.2568], ["O", 0.1956, 0.3558, 0.8553], ["Zr", 0.6819, 0.6865, 0.6565], ["Zr", 0.1623, 0.4943, 0.8825], ["O", 0.4664, 0.8617, 0.7985], ["Zr", 0.259, 0.039, 0.6701], ["O", 0.651, 0.8451, 0.633], ["O", 0.1302, 0.7813, 0.8663], ["O", 0.0439, 0.9864, 0.8502], ["O", 0.3269, 0.159, 0.6343], ["O", 0.6071, 0.0923, 0.8324], ["O", 0.1749, 0.3338, 0.6345], ["Zr", 0.9547, 0.1168, 0.6656], ["O", 0.6283, 0.3209, 0.8586], ["O", 0.2631, 0.4231, 0.9141], ["Zr", 0.5739, 0.7632, 0.8748], ["Ta", 0.618, 0.3456, 0.8151], ["Zr", 0.9908, 0.9655, 0.8091], ["O", 0.5708, 0.476, 0.7438], ["O", 0.8637, 0.1948, 0.6316], ["Zr", 0.0061, 0.6438, 0.8373], ["O", 0.8189, 0.8814, 0.6769], ["O", 0.6967, 0.8332, 0.9636], ["O", 0.1828, 0.6659, 0.9141], ["O", 0.4227, 0.319, 0.8276], ["O", 0.4809, 0.7375, 0.9166], ["Zr", 0.518, 0.612, 0.7199], ["O", 0.353, 0.4344, 0.6992], ["O", 0.3487, 0.6669, 0.9639], ["O", 0.8475, 0.5026, 0.914], ["O", 0.4161, 0.6865, 0.7461], ["O", 0.8924, 0.0189, 0.9144], ["O", 0.6385, 0.5363, 0.6877], ["O", 0.7328, 0.1074, 0.7709], ["Zr", 0.9464, 0.906, 0.7126], ["O", 0.512, 0.3917, 0.9147], ["O", 0.1111, 0.0861, 0.6865], ["O", 0.1617, 0.3185, 0.966], ["O", 0.5048, 0.7123, 0.6819], ["O", 0.7478, 0.113, 0.6779], ["O", 0.3657, 0.0052, 0.9074], ["Zr", 0.4457, 0.1959, 0.9322], ["O", 0.6565, 0.5194, 0.7995], ["Zr", 0.8395, 0.3392, 0.6619], ["Zr", 0.6957, 0.502, 0.8857], ["Zr", 0.2994, 0.6463, 0.786], ["O", 0.6349, 0.2107, 0.908], ["O", 0.9089, 0.618, 0.7472], ["O", 0.3561, 0.0415, 0.851], ["O", 0.4174, 0.1729, 0.6967], ["Zr", 0.9267, 0.2987, 0.7908], ["O", 0.8589, 0.6929, 0.9631], ["O", 0.4946, 0.529, 0.6347], ["O", 0.9975, 0.0202, 0.6323], ["Zr", 0.7646, 0.1322, 0.727], ["O", 0.9306, 0.5425, 0.6831], ["O", 0.9246, 0.1204, 0.8084], ["O", 0.4144, 0.5691, 0.8053], ["Zr", 0.1043, 0.8006, 0.7686], ["O", 0.028, 0.3377, 0.6797], ["O", 0.6936, 0.696, 0.9099], ["O", 0.5535, 0.9449, 0.8832], ["O", 0.3007, 0.6578, 0.6365], ["Zr", 0.8199, 0.3099, 0.9339], ["O", 0.8315, 0.673, 0.6329], ["Ta", 0.5378, 0.0997, 0.8708], ["Zr", 0.7665, 0.6715, 0.769], ["O", 0.3201, 0.9283, 0.755], ["O", 0.8389, 0.1801, 0.9637], ["O", 0.6903, 0.3367, 0.6349], ["O", 0.8278, 0.6212, 0.8558], ["O", 0.3617, 0.6373, 0.8616], ["O", 0.1694, 0.8552, 0.6336], ["O", 0.7448, 0.3165, 0.7094], ["Zr", 0.1637, 0.9698, 0.8809], ["O", 0.0016, 0.8338, 0.9147], ["O", 0.7679, 0.8428, 0.7898], ["O", 0.9088, 0.0771, 0.7175], ["O", 0.8186, 0.3904, 0.808], ["O", 0.9965, 0.9035, 0.7551], ["O", 0.6496, 0.3106, 0.9627], ["Zr", 0.3723, 0.8282, 0.9332], ["O", 0.9771, 0.4919, 0.9633], ["O", 0.1827, 0.8173, 0.9632], ["O", 0.1917, 0.7474, 0.8052], ["O", 0.1643, 0.6562, 0.7493], ["Zr", 0.6837, 0.961, 0.8062], ["O", 0.5163, 0.1958, 0.7884], ["Zr", 0.0174, 0.6703, 0.9351], ["O", 0.0002, 0.0052, 0.9634], ["Zr", 0.9921, 0.5123, 0.7235], ["O", 0.1261, 0.4554, 0.7947], ["O", 0.5641, 0.954, 0.7161], ["O", 0.0032, 0.5105, 0.6334], ["Zr", 0.4572, 0.5452, 0.9306], ["O", 0.5405, 0.5496, 0.8661], ["Zr", 0.1211, 0.6956, 0.6636], ["Zr", 0.0897, 0.2104, 0.929], ["O", 0.1898, 0.9954, 0.7975], ["O", 0.5092, 0.006, 0.6333], ["O", 0.2213, 0.144, 0.9111], ["Zr", 0.5758, 0.357, 0.7103], ["O", 0.7333, 0.7551, 0.7304], ["O", 0.4879, 0.993, 0.9627], ["O", 0.704, 0.8807, 0.8442], ["O", 0.9423, 0.335, 0.7464], ["Ta", 0.3791, 0.4593, 0.8393], ["Zr", 0.2621, 0.4819, 0.6676], ["Zr", 0.3819, 0.9993, 0.8057], ["O", 0.0161, 0.482, 0.8554], ["Ta", 0.8444, 0.8546, 0.9352], ["O", 0.199, 0.6126, 0.6959], ["Zr", 0.5593, 0.9231, 0.6673], ["Zr", 0.3501, 0.8171, 0.723], ["O", 0.3463, 0.8839, 0.6799], ["O", 0.3307, 0.1647, 0.967], ["O", 0.505, 0.4966, 0.9678], ["O", 0.9421, 0.7427, 0.8014], ["O", 0.9876, 0.3207, 0.9105], ["O", 0.0893, 0.833, 0.6933]]}, "structure_after_r2scan": {"lattice_angstrom": [[9.228, 5.328, 0.0], [-9.228, 5.328, 0.0], [0.0, 0.0, 45.837]], "sites_fractional": [["Si", 0.9999, 0.5022, 0.5971], ["Si", 0.1671, 0.8401, 0.5973], ["Si", 0.9992, 0.0054, 0.5979], ["Si", 0.1671, 0.3354, 0.5984], ["Si", 0.3285, 0.6693, 0.5987], ["Si", 0.3311, 0.1675, 0.5988], ["Si", 0.4956, 0.5039, 0.5984], ["Si", 0.663, 0.8391, 0.5967], ["Si", 0.5002, 0.0035, 0.5974], ["Si", 0.6676, 0.3353, 0.5989], ["Si", 0.8365, 0.6696, 0.5966], ["Si", 0.8373, 0.1721, 0.5968], ["C", 0.165, 0.6709, 0.5844], ["C", 0.3342, 0.004, 0.584], ["C", 0.1671, 0.17, 0.5842], ["C", 0.3312, 0.5037, 0.5845], ["C", 0.4955, 0.8343, 0.584], ["C", 0.4996, 0.3368, 0.5861], ["C", 0.6661, 0.67, 0.5849], ["C", 0.8318, 0.0028, 0.5838], ["C", 0.6678, 0.1697, 0.5843], ["C", 0.8328, 0.5011, 0.5839], ["C", 0.0005, 0.8384, 0.584], ["C", 0.0029, 0.3378, 0.5837], ["Si", 0.1665, 0.6673, 0.543], ["Si", 0.3334, 0.0007, 0.543], ["Si", 0.1668, 0.1673, 0.5432], ["Si", 0.3327, 0.5005, 0.5432], ["Si", 0.4986, 0.833, 0.5429], ["Si", 0.4998, 0.3338, 0.5438], ["Si", 0.6663, 0.667, 0.5432], ["Si", 0.833, 0.0004, 0.5428], ["Si", 0.6669, 0.1672, 0.5431], ["Si", 0.8331, 0.4996, 0.5429], ["Si", 0.0003, 0.8345, 0.5429], ["Si", 0.0009, 0.3342, 0.5428], ["C", 0.1667, 0.5, 0.5293], ["C", 0.3333, 0.8333, 0.5293], ["C", 0.1667, 1.0, 0.5293], ["C", 0.3333, 0.3333, 0.5293], ["C", 0.5, 0.6667, 0.5293], ["C", 0.5, 0.1667, 0.5293], ["C", 0.6667, 0.5, 0.5293], ["C", 0.8333, 0.8333, 0.5293], ["C", 0.6667, 1.0, 0.5293], ["C", 0.8333, 0.3333, 0.5293], ["C", 0.0, 0.6667, 0.5293], ["C", 0.0, 0.1667, 0.5293], ["Si", 0.1667, 0.5, 0.488], ["Si", 0.3333, 0.8333, 0.488], ["Si", 0.1667, 1.0, 0.488], ["Si", 0.3333, 0.3333, 0.488], ["Si", 0.5, 0.6667, 0.488], ["Si", 0.5, 0.1667, 0.488], ["Si", 0.6667, 0.5, 0.488], ["Si", 0.8333, 0.8333, 0.488], ["Si", 0.6667, 1.0, 0.488], ["Si", 0.8333, 0.3333, 0.488], ["Si", 0.0, 0.6667, 0.488], ["Si", 0.0, 0.1667, 0.488], ["C", 0.1667, 0.6667, 0.4742], ["C", 0.3333, 0.0, 0.4742], ["C", 0.1667, 0.1667, 0.4742], ["C", 0.3333, 0.5, 0.4742], ["C", 0.5, 0.8333, 0.4742], ["C", 0.5, 0.3333, 0.4742], ["C", 0.6667, 0.6667, 0.4742], ["C", 0.8333, 0.0, 0.4742], ["C", 0.6667, 0.1667, 0.4742], ["C", 0.8333, 0.5, 0.4742], ["C", 0.0, 0.8333, 0.4742], ["C", 0.0, 0.3333, 0.4742], ["Si", 0.1667, 0.6667, 0.4331], ["Si", 0.3333, 0.0, 0.4331], ["Si", 0.1667, 0.1667, 0.4331], ["Si", 0.3333, 0.5, 0.4331], ["Si", 0.5, 0.8333, 0.4331], ["Si", 0.5, 0.3333, 0.4331], ["Si", 0.6667, 0.6667, 0.4331], ["Si", 0.8333, 0.0, 0.4331], ["Si", 0.6667, 0.1667, 0.4331], ["Si", 0.8333, 0.5, 0.4331], ["Si", 0.0, 0.8333, 0.4331], ["Si", 0.0, 0.3333, 0.4331], ["C", 1.0, 0.5, 0.4195], ["C", 0.1667, 0.8333, 0.4195], ["C", 0.0, 0.0, 0.4195], ["C", 0.1667, 0.3333, 0.4195], ["C", 0.3333, 0.6667, 0.4195], ["C", 0.3333, 0.1667, 0.4195], ["C", 0.5, 0.5, 0.4195], ["C", 0.6667, 0.8333, 0.4195], ["C", 0.5, 1.0, 0.4195], ["C", 0.6667, 0.3333, 0.4195], ["C", 0.8333, 0.6667, 0.4195], ["C", 0.8333, 0.1667, 0.4195], ["Si", 1.0, 0.5, 0.3781], ["Si", 0.1667, 0.8333, 0.3781], ["Si", 0.0, 0.0, 0.3781], ["Si", 0.1667, 0.3333, 0.3781], ["Si", 0.3333, 0.6667, 0.3781], ["Si", 0.3333, 0.1667, 0.3781], ["Si", 0.5, 0.5, 0.3781], ["Si", 0.6667, 0.8333, 0.3781], ["Si", 0.5, 1.0, 0.3781], ["Si", 0.6667, 0.3333, 0.3781], ["Si", 0.8333, 0.6667, 0.3781], ["Si", 0.8333, 0.1667, 0.3781], ["C", 0.1667, 0.6667, 0.3644], ["C", 0.3333, 0.0, 0.3644], ["C", 0.1667, 0.1667, 0.3644], ["C", 0.3333, 0.5, 0.3644], ["C", 0.5, 0.8333, 0.3644], ["C", 0.5, 0.3333, 0.3644], ["C", 0.6667, 0.6667, 0.3644], ["C", 0.8333, 0.0, 0.3644], ["C", 0.6667, 0.1667, 0.3644], ["C", 0.8333, 0.5, 0.3644], ["C", 0.0, 0.8333, 0.3644], ["C", 0.0, 0.3333, 0.3644], ["H", 0.1667, 0.6667, 0.341], ["H", 0.3333, 0.0, 0.341], ["H", 0.1667, 0.1667, 0.341], ["H", 0.3333, 0.5, 0.341], ["H", 0.5, 0.8333, 0.341], ["H", 0.5, 0.3333, 0.341], ["H", 0.6667, 0.6667, 0.341], ["H", 0.8333, 0.0, 0.341], ["H", 0.6667, 0.1667, 0.341], ["H", 0.8333, 0.5, 0.341], ["H", 0.0, 0.8333, 0.341], ["H", 0.0, 0.3333, 0.341], ["Si", 0.9975, 0.4944, 1.0], ["Si", 0.1688, 0.8286, 0.9995], ["Si", 0.0017, 0.9982, 0.9997], ["Si", 0.1666, 0.3285, 0.0001], ["Si", 0.3334, 0.6635, 0.0006], ["Si", 0.3314, 0.1637, 0.0015], ["Si", 0.5007, 0.4971, 0.0017], ["Si", 0.6704, 0.83, 0.9997], ["Si", 0.4987, 0.9951, 0.9992], ["Si", 0.6638, 0.3263, 0.9998], ["Si", 0.8359, 0.6656, 0.9997], ["Si", 0.8351, 0.1636, 0.0], ["C", 0.1648, 0.6615, 0.0137], ["C", 0.3335, 0.9962, 0.0135], ["C", 0.1656, 0.1629, 0.0143], ["C", 0.3328, 0.4968, 0.0139], ["C", 0.5028, 0.8314, 0.013], ["C", 0.5003, 0.3297, 0.0142], ["C", 0.6692, 0.6646, 0.0138], ["C", 0.8348, 0.9977, 0.0135], ["C", 0.6662, 0.1615, 0.0132], ["C", 0.8309, 0.4961, 0.0129], ["C", 0.0027, 0.8319, 0.0131], ["C", 0.0003, 0.3309, 0.0136], ["Si", 0.1659, 0.6654, 0.0548], ["Si", 0.3332, 0.9989, 0.0548], ["Si", 0.166, 0.1657, 0.0551], ["Si", 0.3327, 0.4993, 0.0549], ["Si", 0.501, 0.8335, 0.0546], ["Si", 0.5003, 0.3326, 0.0551], ["Si", 0.6675, 0.6666, 0.0549], ["Si", 0.8336, 0.9997, 0.0547], ["Si", 0.6663, 0.1654, 0.0546], ["Si", 0.8325, 0.4993, 0.0546], ["Si", 0.0008, 0.8334, 0.0546], ["Si", 0.0002, 0.3332, 0.0548], ["C", 0.1667, 0.5, 0.0685], ["C", 0.3333, 0.8333, 0.0685], ["C", 0.1667, 1.0, 0.0685], ["C", 0.3333, 0.3333, 0.0685], ["C", 0.5, 0.6667, 0.0685], ["C", 0.5, 0.1667, 0.0685], ["C", 0.6667, 0.5, 0.0685], ["C", 0.8333, 0.8333, 0.0685], ["C", 0.6667, 1.0, 0.0685], ["C", 0.8333, 0.3333, 0.0685], ["C", 0.0, 0.6667, 0.0685], ["C", 0.0, 0.1667, 0.0685], ["Si", 0.1667, 0.5, 0.1099], ["Si", 0.3333, 0.8333, 0.1099], ["Si", 0.1667, 1.0, 0.1099], ["Si", 0.3333, 0.3333, 0.1099], ["Si", 0.5, 0.6667, 0.1099], ["Si", 0.5, 0.1667, 0.1099], ["Si", 0.6667, 0.5, 0.1099], ["Si", 0.8333, 0.8333, 0.1099], ["Si", 0.6667, 1.0, 0.1099], ["Si", 0.8333, 0.3333, 0.1099], ["Si", 0.0, 0.6667, 0.1099], ["Si", 0.0, 0.1667, 0.1099], ["C", 0.1667, 0.6667, 0.1236], ["C", 0.3333, 0.0, 0.1236], ["C", 0.1667, 0.1667, 0.1236], ["C", 0.3333, 0.5, 0.1236], ["C", 0.5, 0.8333, 0.1236], ["C", 0.5, 0.3333, 0.1236], ["C", 0.6667, 0.6667, 0.1236], ["C", 0.8333, 0.0, 0.1236], ["C", 0.6667, 0.1667, 0.1236], ["C", 0.8333, 0.5, 0.1236], ["C", 0.0, 0.8333, 0.1236], ["C", 0.0, 0.3333, 0.1236], ["Si", 0.1667, 0.6667, 0.1648], ["Si", 0.3333, 0.0, 0.1648], ["Si", 0.1667, 0.1667, 0.1648], ["Si", 0.3333, 0.5, 0.1648], ["Si", 0.5, 0.8333, 0.1648], ["Si", 0.5, 0.3333, 0.1648], ["Si", 0.6667, 0.6667, 0.1648], ["Si", 0.8333, 0.0, 0.1648], ["Si", 0.6667, 0.1667, 0.1648], ["Si", 0.8333, 0.5, 0.1648], ["Si", 0.0, 0.8333, 0.1648], ["Si", 0.0, 0.3333, 0.1648], ["C", 1.0, 0.5, 0.1784], ["C", 0.1667, 0.8333, 0.1784], ["C", 0.0, 0.0, 0.1784], ["C", 0.1667, 0.3333, 0.1784], ["C", 0.3333, 0.6667, 0.1784], ["C", 0.3333, 0.1667, 0.1784], ["C", 0.5, 0.5, 0.1784], ["C", 0.6667, 0.8333, 0.1784], ["C", 0.5, 1.0, 0.1784], ["C", 0.6667, 0.3333, 0.1784], ["C", 0.8333, 0.6667, 0.1784], ["C", 0.8333, 0.1667, 0.1784], ["Si", 1.0, 0.5, 0.2197], ["Si", 0.1667, 0.8333, 0.2197], ["Si", 0.0, 0.0, 0.2197], ["Si", 0.1667, 0.3333, 0.2197], ["Si", 0.3333, 0.6667, 0.2197], ["Si", 0.3333, 0.1667, 0.2197], ["Si", 0.5, 0.5, 0.2197], ["Si", 0.6667, 0.8333, 0.2197], ["Si", 0.5, 1.0, 0.2197], ["Si", 0.6667, 0.3333, 0.2197], ["Si", 0.8333, 0.6667, 0.2197], ["Si", 0.8333, 0.1667, 0.2197], ["C", 0.1667, 0.6667, 0.2335], ["C", 0.3333, 0.0, 0.2335], ["C", 0.1667, 0.1667, 0.2335], ["C", 0.3333, 0.5, 0.2335], ["C", 0.5, 0.8333, 0.2335], ["C", 0.5, 0.3333, 0.2335], ["C", 0.6667, 0.6667, 0.2335], ["C", 0.8333, 0.0, 0.2335], ["C", 0.6667, 0.1667, 0.2335], ["C", 0.8333, 0.5, 0.2335], ["C", 0.0, 0.8333, 0.2335], ["C", 0.0, 0.3333, 0.2335], ["H", 0.1667, 0.6667, 0.2568], ["H", 0.3333, 0.0, 0.2568], ["H", 0.1667, 0.1667, 0.2568], ["H", 0.3333, 0.5, 0.2568], ["H", 0.5, 0.8333, 0.2568], ["H", 0.5, 0.3333, 0.2568], ["H", 0.6667, 0.6667, 0.2568], ["H", 0.8333, 0.0, 0.2568], ["H", 0.6667, 0.1667, 0.2568], ["H", 0.8333, 0.5, 0.2568], ["H", 0.0, 0.8333, 0.2568], ["H", 0.0, 0.3333, 0.2568], ["O", 0.1896, 0.3398, 0.8538], ["Zr", 0.6917, 0.6842, 0.6551], ["Zr", 0.1593, 0.4765, 0.8844], ["O", 0.455, 0.8262, 0.7972], ["Zr", 0.2462, 0.0245, 0.6687], ["O", 0.6501, 0.8398, 0.6328], ["O", 0.0746, 0.7395, 0.8653], ["O", 0.0355, 0.966, 0.8486], ["O", 0.3223, 0.1549, 0.6342], ["O", 0.5881, 0.0235, 0.8379], ["O", 0.176, 0.3419, 0.6346], ["Zr", 0.9435, 0.1037, 0.6675], ["O", 0.6185, 0.2671, 0.8624], ["O", 0.2498, 0.3827, 0.9117], ["Zr", 0.5796, 0.744, 0.8789], ["Ta", 0.6255, 0.3338, 0.8187], ["Zr", 0.9819, 0.9311, 0.8078], ["O", 0.5694, 0.4601, 0.7405], ["O", 0.8607, 0.1884, 0.6323], ["Zr", 0.9866, 0.5998, 0.8351], ["O", 0.8204, 0.868, 0.6769], ["O", 0.6922, 0.8281, 0.9639], ["O", 0.185, 0.6576, 0.9131], ["O", 0.4445, 0.3208, 0.8333], ["O", 0.46, 0.6784, 0.9186], ["Zr", 0.5263, 0.604, 0.7188], ["O", 0.372, 0.4208, 0.6961], ["O", 0.3376, 0.6748, 0.9656], ["O", 0.8473, 0.4906, 0.9132], ["O", 0.4097, 0.6568, 0.7451], ["O", 0.8688, 0.9944, 0.9148], ["O", 0.6496, 0.5353, 0.6853], ["O", 0.7199, 0.0703, 0.7706], ["Zr", 0.9478, 0.8938, 0.7133], ["O", 0.5144, 0.343, 0.9146], ["O", 0.1043, 0.0761, 0.6875], ["O", 0.1627, 0.3131, 0.9651], ["O", 0.5025, 0.6951, 0.6799], ["O", 0.73, 0.0862, 0.6772], ["O", 0.3613, 0.9887, 0.908], ["Zr", 0.4655, 0.1596, 0.9374], ["O", 0.6461, 0.4753, 0.7935], ["Zr", 0.8286, 0.3258, 0.6618], ["Zr", 0.6865, 0.4647, 0.886], ["Zr", 0.2892, 0.6059, 0.7845], ["O", 0.6436, 0.1736, 0.911], ["O", 0.9092, 0.5928, 0.7458], ["O", 0.3427, 0.9986, 0.8528], ["O", 0.4052, 0.1501, 0.6952], ["Zr", 0.9148, 0.2594, 0.7899], ["O", 0.8555, 0.6824, 0.9635], ["O", 0.4886, 0.5225, 0.6345], ["O", 0.9977, 0.0181, 0.633], ["Zr", 0.7487, 0.1096, 0.7261], ["O", 0.9284, 0.53, 0.6834], ["O", 0.9105, 0.0809, 0.8076], ["O", 0.4095, 0.5428, 0.8064], ["Zr", 0.0975, 0.7652, 0.7682], ["O", 0.9889, 0.3098, 0.6852], ["O", 0.6995, 0.6762, 0.9102], ["O", 0.5375, 0.9045, 0.8926], ["O", 0.3126, 0.6656, 0.6352], ["Zr", 0.825, 0.3007, 0.9348], ["O", 0.8393, 0.6691, 0.6322], ["Ta", 0.5254, 0.06, 0.8737], ["Zr", 0.7637, 0.6382, 0.7667], ["O", 0.3101, 0.8971, 0.7545], ["O", 0.8429, 0.1714, 0.9642], ["O", 0.6837, 0.333, 0.6345], ["O", 0.7711, 0.5262, 0.8468], ["O", 0.3647, 0.6185, 0.8626], ["O", 0.1672, 0.8458, 0.6334], ["O", 0.724, 0.2943, 0.7064], ["Zr", 0.1486, 0.9468, 0.8803], ["O", 0.9952, 0.8194, 0.9154], ["O", 0.7575, 0.8041, 0.7896], ["O", 0.8945, 0.0547, 0.718], ["O", 0.8189, 0.3564, 0.8097], ["O", 0.9977, 0.8804, 0.7556], ["O", 0.6558, 0.3032, 0.9637], ["Zr", 0.3817, 0.806, 0.9317], ["O", 0.9786, 0.4875, 0.9637], ["O", 0.1718, 0.8128, 0.9635], ["O", 0.1744, 0.6969, 0.8048], ["O", 0.1586, 0.6237, 0.7472], ["Zr", 0.6719, 0.9191, 0.8061], ["O", 0.5158, 0.1626, 0.7969], ["Zr", 0.0203, 0.6647, 0.9355], ["O", 0.9964, 0.9967, 0.9633], ["Zr", 0.9931, 0.4778, 0.7205], ["O", 0.1204, 0.4088, 0.7898], ["O", 0.5535, 0.9234, 0.7156], ["O", 0.001, 0.5025, 0.6333], ["Zr", 0.4471, 0.4883, 0.9266], ["O", 0.524, 0.5201, 0.8746], ["Zr", 0.1177, 0.6817, 0.6631], ["Zr", 0.0715, 0.1826, 0.9299], ["O", 0.1838, 0.9548, 0.7988], ["O", 0.5037, 0.0015, 0.633], ["O", 0.1769, 0.107, 0.9074], ["Zr", 0.5611, 0.3433, 0.7056], ["O", 0.7367, 0.7391, 0.73], ["O", 0.4853, 0.9904, 0.9625], ["O", 0.6927, 0.8368, 0.8446], ["O", 0.914, 0.3046, 0.7462], ["Ta", 0.3765, 0.4482, 0.8423], ["Zr", 0.306, 0.4944, 0.6635], ["Zr", 0.3739, 0.9619, 0.8081], ["O", 0.0175, 0.4569, 0.8558], ["Ta", 0.8345, 0.8357, 0.9362], ["O", 0.2006, 0.5894, 0.6927], ["Zr", 0.5434, 0.905, 0.6655], ["Zr", 0.3424, 0.7917, 0.7224], ["O", 0.3349, 0.864, 0.6799], ["O", 0.3325, 0.1639, 0.9659], ["O", 0.5046, 0.4968, 0.9665], ["O", 0.9316, 0.7071, 0.8006], ["O", 0.9855, 0.3077, 0.9108], ["O", 0.081, 0.8205, 0.6917]]}, "definitions": "The barrier for holes is the channel's valence edge less the insulator's, and that for electrons is the insulator's conduction edge less the channel's. By our own rule, the glass's valence edge passes over one filled level for every 20 anions, which in oxides usually puts it 0.2 to 0.7 eV under the highest, and with nitrogen can put it further. Its conduction edge passes over up to as many empty levels that are spread over fewer than ten atoms.", "run_times": ["r²SCAN and HSE06 on the channel's crystal (8 atoms): 8 s on 16 vCPUs (Intel Xeon).", "melt, quench and vibrations of the glass with PET-MAD, 6 runs (107 atoms): 2,308 to 2,404 s each on 4 vCPUs (AMD EPYC).", "r²SCAN relaxation of the glass in the DFT code, 6 runs (107 atoms): 113 to 614 s each on 16 vCPUs (AMD EPYC, Intel Xeon).", "levels of the glass in the DFT code, once with HSE06 and twice with dielectric-dependent PBE0, 6 runs (107 atoms): 336 to 632 s each on 16 vCPUs (AMD EPYC, Intel Xeon).", "melt and quench of the insulator on the channel with PET-MAD, 10 runs (287 atoms): 850 to 3,251 s each on 16 vCPUs (AMD EPYC, Intel Xeon).", "r²SCAN relaxation of the stack in the DFT code, 10 runs (383 atoms): 205 to 631 s each on 16 vCPUs (AMD EPYC, Intel Xeon)."]}